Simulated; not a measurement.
{"formula": "LaSi5", "space_group": "C2/m", "property": "plasma frequency and Fermi velocity", "method": {"name": "r²SCAN", "program": "The DFT code and BoltzTraP2 26.3.1", "known_error": "In our tests on 28 metals, its plasma frequencies missed the measured ones by 13% in the median and were mostly too high, most of all in the magnets Fe and FeSn, at 1.7 and 2.6 times the measured."}, "notes": ["BoltzTraP2 interpolated the bands from 15806 irreducible k-points. The sums over the Fermi surface are at 300 K, without spin–orbit coupling. The plasma frequency is Drude's, unscreened. All electrons are taken to have one mean free path λ, which isn't calculated. Correlations that make electrons heavier are left out."], "values": {"plasma_frequency_eV": 1.64, "rms_fermi_velocity_1e5_m_per_s": 4.46, "resistivity_times_mean_free_path_1e-16_ohm_m2": 88.7, "lowest_plasma_frequency_eV": 1.23, "highest_plasma_frequency_eV": 1.91, "resistivity_times_mean_free_path_along_best_axis_1e-16_ohm_m2": 75.9, "resistivity_times_mean_free_path_along_worst_axis_1e-16_ohm_m2": 133}, "structure": {"cell": {"a": 15.022, "b": 3.919, "c": 8.913, "beta": 106.36}, "sites": [["La", "4i", 0.0788, 0, 0.2565], ["Si", "4i", 0.1389, 0, 0.6967], ["Si", "4i", 0.1682, 0, -0.0262], ["Si", "4i", 0.261, 0, 0.5798], ["Si", "4i", 0.4314, 0, 0.0374], ["Si", "4i", 0.4517, 0, 0.3722]], "relaxed_in": "r²SCAN", "starting_structure": "a calculated one from the Materials Project"}, "ground_state": {"method": "r²SCAN", "program": "dft", "energy_above_hull_meV_per_atom": 187, "magnetic_order": "none"}, "notes_on_the_results": {"notes": ["The plasma frequency is 1.91 eV at 8° from the normal to the ab plane, 1.71 along b and 1.23 at 8° from a, with a root mean square of 1.64. On their own k-mesh, these sums have 0.11 states per eV and atom at the Fermi level.", "The resistivity times λ is 75.9 × 10⁻¹⁶ Ω m² along b, 76.4 at 8° from c and 133 at 8° from the normal to the bc plane, with a harmonic mean of 88.7."]}, "run_times": {"this_property": ["r²SCAN single point with band energies, 20 runs (12 atoms, 200 k-points): from 12 s (bands at 82 k-points) to 74 s (bands at 1,975 k-points) on 16 vCPUs (AMD EPYC), summing to 12 min.", "BoltzTraP2, band interpolation and Boltzmann transport, 4 runs (12 atoms, 4 bands): from 3 s (82 irreducible k-points) to 24 s (1,926 irreducible k-points) on 4 vCPUs (AMD EPYC), summing to 35 s.", "BoltzTraP2, band interpolation and Boltzmann transport, 2 runs (12 atoms, 4 bands): 94 s (6,132 irreducible k-points) and 15 min (15,806 irreducible k-points) on 32 vCPUs.", "Together these used 12 vCPU-hours."]}}